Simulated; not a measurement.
{"material": "amorphous SiO₂/largely crystalline HfO₂ with an oxide layer of 50% B and 50% Lu", "family": "dipole layers between amorphous silica and largely crystalline hafnia", "design": {"dopant": "B", "codopant": "Lu", "share": 50}, "added_cations_1e14_per_cm2": {"B": 3.63, "Lu": 3.63}, "method": "Learned potentials made this structure. NEP89 quenched the two films, and PET-MAD relaxed them, and then, with every mass set to 25 u, melted the middle of the stack at 5000 K, held it at 3200 K for 4.5 ps, cooled it to 1400 K in 9 ps and then to 100 K, and relaxed it. r²SCAN at 500 eV (PAW, Γ point, dipole correction) then relaxed it for up to 12 steps, towards 0.12 eV/Å. Atoms tagged 0 stayed where the potentials put them, and those tagged 2 moved as one body. The undoped stacks' and crystalline oxides' values were calculated beforehand in the DFT code, with the same PAW files. A threshold shift is the vacuum step of a blank, which is the same stack with a layer of HfO₂, less this stack's.", "check_against_measurements": "This method missed its check: for six elements, differences between mean shifts were 0.32 V off, where 0.25 was allowed and predicting no change gives 0.44. That supports a large change's direction, and not its size. The other quantities are unchecked. No measured shift was compared for B. No measured shift was compared for Lu.", "limits": "There is no silicon channel, gate metal or fixed charge, and the layer was put at the interface by hand. The potentials have no explicit long-range electrostatics. PET-MAD's energies favour large dipoles more than r²SCAN's do, so it probably exaggerates differences between layers. The slab's free faces can set its gap. The melt's height is fixed by an assumed volume for each oxide, which the added thickness mostly repeats.", "note": "This is one small glass. Its step scatters from glass to glass by 0.6 to 1.2 V, depending on the layer, so only the mean of many is a prediction. A state's shares are as the DFT code divides it among the atoms, and another division would give other shares.", "zero_of_the_shifts": "The blank only adds HfO₂ to HfO₂, which should shift nothing, yet its vacuum step lies 0.26 ± 0.05 V from that of the stack with no layer, for an unknown cause. So the zero of these shifts is unsure by about that much, and those from the blank were mostly more negative than the measured ones. This layer's mean shift is negative from the blank and positive from the stack with no layer, so the calculation doesn't show which way it moves a threshold.", "threshold_shift_of_all_cells_V": {"mean": -0.141, "standard_error": 0.079, "cells": 125, "mean_from_the_stack_with_no_layer": 0.133}, "r2SCAN": {"vacuum_step_hafnia_less_silica_eV": 0.744, "slab_gap_eV": 2.746, "highest_filled_state_shares": {"Si": 0.0, "O": 0.94, "Hf": 0.04, "B": 0.0, "Lu": 0.02}, "lowest_empty_state_shares": {"Si": 0.39, "O": 0.61, "Hf": 0.0, "B": 0.0, "Lu": 0.0}, "threshold_shift_V": -1.595, "largest_force_left_eV_per_angstrom": 0.116, "dopants": {"B": {"effective_coordination_number": 2.72, "oxygen_bond_angstrom": 1.343, "share_of_its_oxygens_on_Si": 0.45, "share_of_its_oxygens_on_Hf": 0.36}, "Lu": {"effective_coordination_number": 5.61, "oxygen_bond_angstrom": 2.213, "share_of_its_oxygens_on_Si": 0.14, "share_of_its_oxygens_on_Hf": 0.81}}, "Si_O_Si_bridges": 41, "oxygens_on_one_Si": 13, "O_O_bonds": 0}, "structure_from_the_learned_potentials": {"cell_angstrom": [10.5, 10.5, 29.0], "elements": "Si O Si O O O O O O Si O O O O Si Si O Si O Si O O O O Si O Si Si O O Si O O Si Si Si O O O Si O Si O O O Si Si Si Si O O O O O O O O O O O Si Si O O Si O O Si O O O O O O O Hf Hf O O Hf O O O Hf O O Hf O Hf O O Hf O Hf O O Hf Hf O O Hf O O Hf O O O O Hf Hf Hf O O O O O Hf O Hf O O O O O O O O Hf Hf O O O Hf Hf Hf O O O O O O Hf Hf O B O O B O O O O O B O O O Lu Lu Lu O O Lu B", "tags": "00010100001101010001111001111001111101100101001000011001000111011110001111212111112121212121211111221211212122221112212222211211122122121222122211111111111111111111", "positions_angstrom": [[9.522, 5.212, 6.511], [1.116, 10.161, 7.721], [8.882, 2.516, 6.504], [2.706, 2.087, 11.441], [2.77, 6.05, 5.678], [7.696, 2.101, 15.11], [8.828, 3.955, 5.727], [6.67, 3.954, 9.077], [2.35, 8.626, 5.796], [1.227, 9.735, 6.131], [9.99, 3.739, 15.296], [9.668, 5.245, 12.72], [7.623, 1.512, 6.237], [4.666, 8.35, 10.088], [9.323, 7.994, 6.45], [3.396, 4.459, 9.239], [2.025, 3.406, 5.416], [4.542, 7.228, 8.961], [2.175, 1.933, 7.466], [2.946, 0.549, 11.08], [8.55, 2.807, 12.676], [0.802, 1.825, 9.619], [5.109, 5.372, 16.16], [5.944, 7.46, 8.142], [6.15, 8.318, 6.762], [1.68, 10.2, 11.62], [7.305, 8.017, 12.146], [0.225, 8.675, 9.047], [2.903, 0.307, 9.45], [8.635, 5.38, 7.878], [1.447, 2.0, 6.009], [7.935, 0.887, 10.654], [6.033, 2.186, 11.024], [10.342, 3.104, 16.72], [9.431, 3.909, 11.879], [1.468, 2.873, 10.733], [1.71, 0.561, 5.288], [4.258, 3.135, 9.467], [9.831, 1.717, 17.574], [3.375, 7.465, 6.246], [9.518, 6.581, 5.668], [8.22, 1.543, 13.72], [7.717, 8.217, 6.343], [4.244, 5.785, 9.616], [3.365, 7.484, 7.872], [2.111, 4.739, 6.392], [1.628, 8.581, 11.668], [8.258, 4.146, 8.853], [6.875, 0.624, 7.403], [3.033, 4.495, 7.687], [9.944, 7.774, 7.956], [8.325, 8.253, 13.357], [0.376, 3.184, 11.803], [5.924, 9.937, 6.855], [8.842, 2.826, 8.102], [9.901, 9.779, 9.806], [4.935, 7.755, 5.791], [0.576, 4.932, 6.89], [10.242, 9.147, 5.762], [1.282, 8.062, 10.061], [8.285, 10.056, 9.869], [5.784, 2.676, 9.509], [5.98, 1.523, 8.395], [7.705, 8.752, 10.672], [4.503, 8.784, 11.635], [8.927, 4.219, 10.334], [5.798, 8.549, 12.524], [1.67, 0.915, 8.619], [10.326, 1.927, 6.132], [8.086, 10.448, 8.248], [2.029, 4.248, 10.075], [3.106, 8.044, 12.051], [6.699, 1.312, 18.066], [8.408, 1.247, 20.048], [1.341, 4.787, 23.707], [9.29, 5.53, 14.656], [8.347, 6.232, 22.177], [10.057, 9.424, 18.223], [8.225, 9.118, 20.024], [9.963, 8.062, 19.708], [8.168, 5.336, 16.331], [1.118, 1.166, 19.903], [6.59, 2.396, 21.701], [10.223, 2.758, 19.639], [1.335, 2.344, 23.644], [6.809, 9.255, 17.959], [3.09, 3.639, 23.283], [1.227, 7.078, 19.945], [6.591, 3.646, 23.288], [4.78, 3.788, 19.698], [4.844, 10.038, 23.704], [3.063, 2.595, 19.528], [10.088, 7.639, 21.686], [3.114, 7.747, 19.47], [6.542, 3.923, 17.886], [3.229, 6.558, 17.886], [8.281, 0.021, 18.464], [3.874, 5.662, 14.726], [6.594, 10.366, 21.89], [8.347, 10.044, 23.702], [6.524, 2.617, 19.576], [3.094, 5.11, 21.892], [4.677, 0.282, 15.892], [6.489, 8.0, 19.546], [10.091, 10.365, 21.88], [4.762, 6.481, 20.05], [3.089, 2.389, 21.696], [0.882, 9.61, 15.682], [4.845, 0.981, 22.182], [10.094, 8.893, 23.27], [1.342, 0.978, 22.169], [10.083, 2.393, 21.69], [2.371, 9.018, 18.068], [3.13, 7.384, 14.952], [6.536, 6.462, 18.293], [8.343, 2.351, 23.653], [4.845, 6.229, 22.18], [6.952, 0.914, 12.83], [3.096, 8.892, 23.274], [6.605, 7.644, 21.695], [3.098, 7.638, 21.691], [3.096, 10.362, 21.883], [4.838, 4.79, 23.712], [3.123, 1.199, 18.122], [4.909, 1.271, 20.068], [1.344, 7.596, 23.639], [4.811, 2.672, 15.107], [8.152, 5.15, 18.298], [4.79, 5.272, 18.242], [8.354, 7.6, 23.652], [6.594, 5.117, 21.898], [10.283, 7.165, 15.302], [8.342, 0.985, 22.175], [1.344, 6.224, 22.173], [10.049, 9.038, 14.235], [4.837, 2.347, 23.657], [8.677, 6.553, 19.748], [4.85, 7.597, 23.65], [8.344, 4.794, 23.708], [10.093, 5.111, 21.888], [4.752, 8.996, 19.569], [6.6, 8.894, 23.28], [10.09, 3.64, 23.279], [1.345, 10.038, 23.694], [6.96, 1.33, 11.55], [4.288, 10.403, 11.653], [1.41, 3.72, 19.838], [6.46, 5.677, 13.009], [1.442, 2.697, 16.698], [5.118, 5.492, 13.144], [7.292, 5.172, 13.981], [7.019, 6.418, 11.956], [8.301, 3.76, 19.799], [4.767, 1.452, 15.445], [10.035, 4.182, 17.918], [0.531, 8.216, 12.728], [3.285, 3.811, 17.673], [6.642, 3.829, 15.655], [1.748, 7.738, 16.38], [4.91, 0.062, 18.106], [9.36, 0.394, 13.892], [2.42, 4.548, 15.549], [1.265, 0.306, 17.588], [2.438, 3.709, 16.611]]}, "structure_after_r2SCAN": {"cell_angstrom": [10.5, 10.5, 29.0], "elements": "Si O Si O O O O O O Si O O O O Si Si O Si O Si O O O O Si O Si Si O O Si O O Si Si Si O O O Si O Si O O O Si Si Si Si O O O O O O O O O O O Si Si O O Si O O Si O O O O O O O Hf Hf O O Hf O O O Hf O O Hf O Hf O O Hf O Hf O O Hf Hf O O Hf O O Hf O O O O Hf Hf Hf O O O O O Hf O Hf O O O O O O O O Hf Hf O O O Hf Hf Hf O O O O O O Hf Hf O B O O B O O O O O B O O O Lu Lu Lu O O Lu B", "tags": "00010100001101010001111001111001111101100101001000011001000111011110001111212111112121212121211111221211212122221112212222211211122122121222122211111111111111111111", "positions_angstrom": [[9.522, 5.212, 6.511], [1.116, 10.161, 7.721], [8.882, 2.516, 6.504], [2.661, 2.125, 11.44], [2.77, 6.05, 5.678], [7.376, 2.248, 15.019], [8.828, 3.955, 5.727], [6.67, 3.954, 9.077], [2.35, 8.626, 5.796], [1.227, 9.735, 6.131], [9.431, 4.085, 15.017], [9.497, 5.33, 12.584], [7.623, 1.512, 6.237], [4.632, 8.379, 10.062], [9.323, 7.994, 6.45], [3.358, 4.472, 9.249], [2.025, 3.406, 5.416], [4.542, 7.228, 8.961], [2.175, 1.933, 7.466], [2.915, 0.587, 11.092], [8.413, 2.809, 12.585], [0.786, 1.834, 9.605], [4.664, 5.574, 15.784], [5.944, 7.46, 8.142], [6.15, 8.318, 6.762], [1.633, 10.247, 11.602], [7.176, 7.917, 11.99], [0.188, 8.693, 9.052], [2.902, 0.332, 9.456], [8.635, 5.38, 7.878], [1.447, 2.0, 6.009], [7.823, 0.861, 10.656], [5.937, 2.21, 10.974], [9.808, 3.452, 16.429], [9.349, 3.921, 11.877], [1.405, 2.895, 10.745], [1.71, 0.561, 5.288], [4.219, 3.143, 9.408], [9.309, 2.081, 17.283], [3.375, 7.465, 6.246], [9.518, 6.581, 5.668], [7.952, 1.638, 13.68], [7.717, 8.217, 6.343], [4.22, 5.79, 9.609], [3.365, 7.484, 7.872], [2.111, 4.739, 6.392], [1.563, 8.63, 11.636], [8.258, 4.146, 8.853], [6.875, 0.624, 7.403], [3.033, 4.495, 7.687], [9.944, 7.774, 7.956], [8.199, 7.934, 13.242], [0.313, 3.206, 11.822], [5.924, 9.937, 6.855], [8.842, 2.826, 8.102], [9.866, 9.797, 9.812], [4.935, 7.755, 5.791], [0.576, 4.932, 6.89], [10.242, 9.147, 5.762], [1.287, 8.106, 10.017], [8.243, 10.061, 9.866], [5.743, 2.702, 9.467], [5.98, 1.523, 8.395], [7.665, 8.732, 10.605], [4.442, 8.802, 11.615], [8.939, 4.194, 10.3], [5.752, 8.561, 12.484], [1.67, 0.915, 8.619], [10.326, 1.927, 6.132], [8.086, 10.448, 8.248], [1.985, 4.264, 10.076], [3.034, 8.071, 12.0], [6.16, 1.708, 17.74], [7.859, 1.683, 19.715], [0.797, 5.247, 23.384], [8.812, 5.939, 14.373], [7.802, 6.692, 21.854], [9.544, 9.834, 17.876], [7.715, 9.553, 19.699], [9.445, 8.489, 19.377], [7.668, 5.759, 16.0], [0.6, 1.584, 19.581], [6.045, 2.856, 21.378], [9.697, 3.178, 19.33], [0.79, 2.803, 23.321], [6.305, 9.636, 17.629], [2.546, 4.099, 22.96], [0.702, 7.493, 19.628], [6.047, 4.106, 22.964], [4.26, 4.194, 19.352], [4.3, 10.497, 23.38], [2.533, 2.997, 19.194], [9.544, 8.099, 21.363], [2.633, 8.123, 19.208], [6.083, 4.298, 17.578], [2.744, 6.902, 17.603], [7.758, 0.433, 18.135], [3.471, 5.816, 14.324], [6.05, 10.826, 21.567], [7.803, 10.504, 23.378], [6.013, 3.013, 19.262], [2.55, 5.57, 21.568], [4.183, 0.579, 15.559], [5.998, 8.386, 19.21], [9.546, 10.825, 21.557], [4.26, 6.872, 19.727], [2.545, 2.849, 21.372], [0.65, 9.859, 15.381], [4.3, 1.44, 21.858], [9.55, 9.353, 22.946], [0.798, 1.437, 21.846], [9.538, 2.853, 21.366], [1.935, 9.398, 17.8], [2.761, 7.534, 14.656], [6.005, 6.839, 17.941], [7.798, 2.811, 23.33], [4.3, 6.688, 21.857], [6.73, 0.957, 12.79], [2.551, 9.351, 22.95], [6.06, 8.104, 21.372], [2.553, 8.097, 21.368], [2.552, 10.822, 21.56], [4.294, 5.249, 23.388], [2.615, 1.589, 17.785], [4.372, 1.69, 19.74], [0.799, 8.056, 23.316], [4.512, 2.903, 14.644], [7.644, 5.568, 17.99], [4.301, 5.627, 17.896], [7.809, 8.06, 23.329], [6.049, 5.577, 21.575], [10.002, 7.405, 15.195], [7.798, 1.444, 21.852], [0.799, 6.683, 21.85], [9.865, 9.151, 14.081], [4.293, 2.806, 23.334], [8.126, 7.008, 19.404], [4.305, 8.057, 23.327], [7.799, 5.254, 23.385], [9.548, 5.57, 21.564], [4.261, 9.381, 19.284], [6.055, 9.354, 22.956], [9.545, 4.1, 22.956], [0.801, 10.497, 23.371], [6.823, 1.335, 11.511], [4.246, 10.419, 11.652], [0.886, 4.135, 19.477], [6.086, 5.697, 12.64], [0.903, 3.038, 16.394], [4.74, 5.608, 12.729], [6.904, 5.205, 13.618], [6.723, 6.408, 11.583], [7.781, 4.207, 19.503], [4.357, 1.714, 15.053], [9.496, 4.554, 17.6], [0.356, 8.282, 12.57], [2.768, 4.168, 17.315], [6.275, 4.042, 15.404], [1.47, 7.98, 16.164], [4.387, 0.436, 17.823], [9.026, 0.436, 13.839], [2.018, 4.687, 15.088], [0.787, 0.659, 17.287], [1.949, 3.987, 16.248]]}, "run_times": ["melt and quench of 2 cells with the learned potential PET-MAD, 64 runs (164 atoms): 3,859 to 5,714 s each on 4 vCPUs (AMD EPYC, Intel Xeon).", "r²SCAN relaxation, 127 runs (164 atoms): 118 to 786 s each on 16 vCPUs (AMD EPYC, Intel Xeon).", "HSE06 single point, 4 runs (164 atoms): 453 to 815 s each on 16 vCPUs (AMD EPYC, Intel Xeon)."]}